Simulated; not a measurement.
{"formula": "K2IrCl5·H2O", "space_group": "Pnma", "property": "elastic stiffness", "method": {"name": "r²SCAN, from the stresses under strains of about 1% with the atoms relaxed, at 0 K", "program": "dft", "known_error": "In our tests of r²SCAN on semiconductors and insulators without moments, the bulk modulus was typically 6% from the measured one (167 crystals), and the shear modulus 4%, mostly too high (57)."}, "notes": ["The constants are the independent ones, in Voigt's notation, with x along a and y in the plane of a and b.", "The first three moduli are a polycrystal's, as Hill's means of Reuss's and Voigt's bounds, and they give the sound speeds and the Debye temperature. The hydrostatic bulk modulus is a single crystal's, in the limit of zero pressure. The minimum conductivity is Cahill's estimate of what vibrations alone would carry in the same solid fully disordered, at high temperature, and isn't the crystal's.", "An elastically stable crystal can still have unstable vibrations.", "The values leave out spin–orbit coupling.", "The remaining notes are on the crystal's structure and ground state.", "In our tests on compounds of Rh, Ir, Pd, Pt or Au with oxygen or a halogen, the gap in r²SCAN was typically 30 to 50% narrower than HSE06's, which may itself be too wide.", "With spin–orbit coupling a gap in r²SCAN is usually too narrow, so it needn't be nearer the real one than the gap without."], "caution": "The crystal's structure or ground state is in some doubt; see the notes after the results.", "structure": {"cell": {"a": 13.592, "b": 9.084, "c": 7.57}, "sites": [["K", "8d", 0.1546, 0.0019, 0.1203], ["Ir", "4c", 0.3966, 0.25, 0.1971], ["O", "4c", 0.028, 0.25, 0.4439], ["H", "8d", 0.0383, 0.1634, 0.5191], ["Cl", "4c", 0.2529, 0.25, 0.3647], ["Cl", "4c", 0.3055, 0.25, 0.9304], ["Cl", "4c", 0.4908, 0.25, 0.4589], ["Cl", "8d", 0.101, 0.0094, 0.6998]], "relaxed_in": "r²SCAN", "starting_structure": "a calculated one from the Materials Project"}, "values": {"bulk_modulus_GPa": 17.8, "shear_modulus_GPa": 8.5, "young_modulus_GPa": 21.9, "poisson_ratio": 0.3, "elastically_stable": true, "elastic_constants_GPa": {"C11": 31.2, "C12": 13.3, "C13": 11.2, "C22": 28.3, "C23": 16.9, "C33": 21.2, "C44": 11.8, "C55": 11.1, "C66": 9.9}, "density_g_per_cm3": 3.31, "hydrostatic_bulk_modulus_GPa": 17.5, "bulk_modulus_bounds_GPa": [17.5, 18.2], "shear_modulus_bounds_GPa": [7.7, 9.2], "universal_anisotropy_index": 0.98, "bulk_over_shear_modulus": 2.11, "young_moduli_along_x_y_z_GPa": [24.0, 14.1, 10.7], "linear_compressibilities_along_x_y_z_per_TPa": [17.2, 8.62, 31.2], "longitudinal_sound_speed_km_per_s": 2.97, "transverse_sound_speed_km_per_s": 1.6, "mean_sound_speed_km_per_s": 1.78, "debye_temperature_K": 192, "minimum_lattice_thermal_conductivity_W_per_m_K": 0.45}, "ground_state": {"method": "r²SCAN", "program": "dft", "energy_above_hull_meV_per_atom": 0, "magnetic_order": "none"}, "notes_on_the_results": {"notes": ["The remaining notes are on the crystal's structure and ground state.", "The ground state's band edges weren't searched for again with spin–orbit coupling, so its gap with that may be too wide."]}, "run_times": {"this_property": ["r²SCAN relaxation in a fixed cell for the elastic constants, 7 runs (44 atoms, 24 k-points): from 21 s (2 steps) to 77 s (6 steps) on 16 vCPUs, summing to 5.5 min."]}}